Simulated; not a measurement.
{"formula": "Nb4GeC2S", "space_group": "P-6m2", "property": "relaxed structure and formation energy", "method": {"name": "r²SCAN", "program": "dft", "known_error": "On alloys and other crystals with few anions or none in our tests, it missed measured formation enthalpies by 0.05 eV per atom and volumes by 1.5% on average. Its competing phases and elements may have used any of our builds. Put on one zero, their energies agreed within 0.13 meV per atom in nine of ten, but about one magnetic run in fifty ended in another state."}, "notes": ["A learned potential took the relaxation's first steps, and DFT finished it. No distortion of lower symmetry was looked for, except any that an order of spins or orbitals brings, so the crystal may be unstable against one.", "The hull is built from a list of measured and predicted phases of these elements, in the same method. Most of those were relaxed by a learned potential and then loosely by DFT, which in a few left the potential's cell as it was.", "In our tests the cohesive energies of 22 transition metals missed by 0.4 eV per atom on average, and a compound carries its elements' errors in proportion.", "The states at the Fermi level are averaged over about 0.1 eV.", "A label such as Nb1 counts that element's sites, in the structure's order.", "Our list of phases has no other structure of this formula, so none was compared."], "structure": {"cell": {"a": 3.305, "c": 11.905}, "sites": [["Nb", "2g", 0, 0, 0.3506], ["Nb", "2h", "1/3", "2/3", 0.1628], ["Ge", "1a", 0, 0, 0], ["C", "2i", "2/3", "1/3", 0.2567], ["S", "1d", "1/3", "2/3", 0.5]], "relaxed_in": "r²SCAN", "before_relaxation": {"source": "a calculated one from the Open Quantum Materials Database", "space_group": "P-6m2", "cell": {"a": 3.288, "c": 12.18}, "sites": [["Nb", "2g", 0, 0, 0.3528], ["Nb", "2h", "1/3", "2/3", 0.1648], ["Ge", "1a", 0, 0, 0], ["C", "2i", "2/3", "1/3", 0.2578], ["S", "1d", "1/3", "2/3", 0.5]]}}, "values": {"formation_energy_eV_per_atom": -0.765, "energy_above_hull_meV_per_atom": 22, "cohesive_energy_eV_per_atom": 6.74, "band_gap_eV": 0.0, "states_at_fermi_level_per_eV_per_atom": 0.44, "unenhanced_sommerfeld_coefficient_mJ_per_K2_per_mol_of_atoms": 1.03, "density_g_per_cm3": 7.38, "volume_Å3_per_atom": 14.08, "magnetic_order": "none", "dimensions_of_bonding": 3, "is_polar": false, "nearest_neighbours_Å": {"Nb–C": 2.21, "Nb–S": 2.61, "Nb–Ge": 2.72}, "neighbours": {"Nb1": "3 C at 2.21 Å, 3 S at 2.61 Å and 10 Nb (3 at 2.94, 6 at 3.30 and 1 at 3.56 Å) [NbC₃S₃ octahedron, angles 79 to 97°]", "Nb2": "3 C at 2.21 Å, 3 Ge at 2.72 Å and 9 Nb (3 at 2.94 and 6 at 3.30 Å)", "Ge": "6 Nb at 2.72 Å [trigonal prism]", "C": "6 Nb at 2.21 Å", "S": "6 Nb at 2.61 Å"}, "shortest_distances_of_other_pairs_Å": {"Ge–Ge": 3.3}, "lowest_mixture_of_other_formulas": [{"formula": "Nb2GeC", "space_group": "P6_3/mmc", "share_of_atoms": 0.357, "formation_energy_eV_per_atom": -0.597, "structure_is_from": "the Materials Project"}, {"formula": "Nb6C5", "space_group": "C2/m", "share_of_atoms": 0.327, "formation_energy_eV_per_atom": -0.699, "structure_is_from": "the Materials Project"}, {"formula": "Nb2S3", "space_group": "P6_322", "share_of_atoms": 0.208, "formation_energy_eV_per_atom": -1.341, "structure_is_from": "our own calculations"}, {"formula": "Nb5Ge3C", "space_group": "P6_3/mcm", "share_of_atoms": 0.107, "formation_energy_eV_per_atom": -0.606, "structure_is_from": "OQMD"}], "energy_above_that_mixture_meV_per_atom": 22}, "notes_on_the_results": {"notes": ["Through its 3 C and 3 S, Nb1 shares a face with 1 Nb, edges with 9 Nb, and corners with 9 Nb (Nb–C/S–Nb 137 to 180°). Through its 3 C, Nb2 shares edges with 3 Nb, and corners with 9 Nb (Nb–C–Nb 97 to 180°). That count leaves out Ge.", "The formation energy is relative to bcc Nb, diamond Ge, graphite and orthorhombic S₈.", "No lower state came from starting with parallel or opposed spins."]}, "run_times": {"relaxation_and_ground_state": ["The learned potential PET-MAD, first guess at the structure, which DFT may not use (8 atoms): 19 s on 4 vCPUs (AMD EPYC).", "r²SCAN single point, 11 runs (8 atoms): from 5 s (363 k-points, light settings) to 15 s (363 k-points, spin-polarised, light settings) on 4 vCPUs (AMD EPYC), summing to 2.1 min.", "r²SCAN single point, 2 runs (16 atoms, spin-polarised, light settings): 9 s (162 k-points) and 13 s (288 k-points) on 16 vCPUs (AMD EPYC).", "r²SCAN relaxation (8 atoms, 484 k-points, 5 steps): 21 s on 4 vCPUs (AMD EPYC).", "r²SCAN single point with band energies (8 atoms, 576 k-points, bands at 184 k-points): 23 s on 4 vCPUs (AMD EPYC).", "Together these used 18 vCPU-minutes."]}}